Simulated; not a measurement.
{"formula": "Bi2MoO6", "space_group": "Cmce", "property": "barrier to an ion's migration", "of": {"ion": "O", "charge": -2, "mechanism": "vacancy", "path": "the easiest"}, "method": {"name": "a search for hops in the learned potential PET-MAD, which gave no path to be calculated in r²SCAN", "program": "UPET 0.3.1 and ASE 3.30", "known_error": "For doubly charged ions in crystals without moments we have compared only four barriers with measurements, which plain r²SCAN missed by 0.1 to 0.3 eV, three of them too low."}, "notes": ["Within one search, any second potential only recalculates the energies, with no atom moved, and its figures aren't given here.", "The values leave out spin–orbit coupling.", "The remaining notes are on the crystal's structure and ground state.", "A real form can lie above another if it is made at high pressure or temperature. DFT can also misrank two forms, as r²SCAN puts rutile above anatase, and hcp Co above bcc.", "The ground state's two gaps alone don't show whether spin–orbit coupling has inverted the bands."], "caution": "The crystal's structure or ground state is in some doubt; see the notes after the results.", "values": {"barrier_eV": null}, "structure": {"cell": {"a": 5.374, "b": 16.633, "c": 5.387}, "sites": [["Bi", "8f", 0, 0.1726, 0.4769], ["Mo", "4a", 0, 0, 0], ["O", "8e", 0.25, 0.2499, 0.25], ["O", "8e", 0.25, 0.4813, 0.25], ["O", "8f", 0, 0.1099, 0.0767]], "relaxed_in": "r²SCAN", "starting_structure": "a calculated one from the Materials Project"}, "ground_state": {"method": "r²SCAN", "program": "dft", "energy_above_hull_meV_per_atom": 59, "magnetic_order": "none"}, "notes_on_the_results": {"notes": ["No barrier is given, since the perfect crystal is unstable in the learned potential PET-MAD: relaxed from small random shifts, its atoms end up to 0.5 Å from their sites, and its energy falls by 44 meV per atom, which is too far for the search to follow hops between those sites. That rests on structures that the potential relaxed and DFT didn't.", "The remaining notes are on the crystal's structure and ground state.", "The crystal lies 59 meV per atom above another structure of this formula, a measured one (COD 9011351) in space group Pca2_1.", "In r²SCAN, a gap as narrow as this crystal's is often half the real one, or less."]}, "run_times": {"this_property": ["The learned potential PET-MAD, relaxations and nudged elastic bands for a vacancy's hops, unfinished (71 atoms): 41 s on 16 vCPUs (Intel Xeon)."]}}